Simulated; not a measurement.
{"formula": "Eu5Pb3", "space_group": "I4/mcm", "property": "magnetic ground state among collinear orders", "method": {"name": "r²SCAN", "program": "dft", "known_error": "On compounds whose moments are Eu's in our tests, it told rightly whether a magnet has a net moment or is an antiferromagnet in 40 of 65, gave a net moment to 25 of the 51 antiferromagnets, and gave moments to all 6 that have no magnetic order. Its competing phases and elements may have used any of our builds. Put on one zero, their energies agreed within 0.13 meV per atom in nine of ten, but about one magnetic run in fifty ended in another state."}, "notes": ["The moments are spins alone, and a site's is that within a sphere whose radius is about 0.4 of its atom's shortest bond.", "A label such as Eu1 counts that element's sites, in the structure's order.", "The values with spin–orbit coupling rest on a further run, with no atom moved and the spins started along c. All the others leave it out.", "r²SCAN puts Eu's filled 4f levels too high, which narrows the gap of a compound of divalent Eu or closes it, and its volume can be 5% too small.", "r²SCAN can choose the wrong magnetic order in a metal."], "caution": "Some of these results are doubtful; see the notes after them.", "structure": {"cell": {"a": 12.92, "c": 6.461}, "sites": [["Eu", "4b", 0, 0.5, 0.25], ["Eu", "16k", 0.0848, 0.2175, 0], ["Pb", "4a", 0, 0, 0.25], ["Pb", "8h", 0.1585, 0.6585, 0]], "relaxed_in": "r²SCAN", "starting_structure": "a measured one from the Crystallography Open Database"}, "values": {"magnetic_order": "antiferromagnetic", "kind_of_order_is_decided_in_this_method": true, "net_moment_μB_per_formula_unit": 0.0, "site_moments_μB": {"Eu1": [6.96, -6.96], "Eu2": [6.91, -6.91], "Pb2": [0.11, -0.11]}, "with_spin_orbit": {"sizes_of_spin_moments_μB": {"Eu": 6.89}}, "without_it_on_the_same_k_points": {"sizes_of_spin_moments_μB": {"Eu": 6.92}}, "list_of_orders": [{"order": "the ground state's order (spins opposed in none of the Eu1–Eu1 pairs at 3.20 Å, none of the Eu2–Eu2 pairs at 3.61 Å, all at 4.01 Å and none of the Eu1–Eu2 pairs at 4.14 Å)", "energy_meV_per_magnetic_atom": -12.3}, {"order": "parallel spins", "energy_meV_per_magnetic_atom": 0}, {"order": "spins opposed in none of the Eu1–Eu1 pairs at 3.20 Å, half of the Eu2–Eu2 pairs at 3.61 Å, half at 4.01 Å and half of the Eu1–Eu2 pairs at 4.14 Å", "energy_meV_per_magnetic_atom": 0.4}, {"order": "spins opposed in all of the Eu1–Eu1 pairs at 3.20 Å, half of the Eu2–Eu2 pairs at 3.61 Å, half at 4.01 Å and half of the Eu1–Eu2 pairs at 4.14 Å", "energy_meV_per_magnetic_atom": 14.1}]}, "ground_state": {"method": "r²SCAN", "program": "dft", "energy_above_hull_meV_per_atom": 0}, "notes_on_the_results": {"notes": ["By their coarse meshes of k-points, the list's energies can be several meV off.", "Learned potentials relaxed some other structures of this formula and put them higher, and DFT didn't calculate them, so one may still be lower.", "Spins are parallel out to 3.90 Å, and opposed in all of the Eu2–Eu2 pairs at 4.04 Å and in none of the Eu1–Eu2 pairs at 4.14 Å.", "This is the lowest state found from 74 collinear starts. The list's distances and energies, per Eu, are from rougher runs with fewer k-points, on the structure relaxed from parallel spins. With the two compared states relaxed and with the full k-points, this state lies 13.2 meV per Eu below parallel spins. The list leaves out further states, from +1.6 up.", "Spin–orbit coupling takes the ground state's density of states at the Fermi level from 1.47 to 2.06 per eV per atom. So large a change may come from a sharp peak, and is then unreliable."]}}